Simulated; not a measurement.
{"formula": "ZrPt2Au", "space_group": "I4/mmm", "property": "Bader charges", "method": {"name": "r²SCAN, with Bader's analysis of the density", "program": "our DFT code", "known_error": "In our tests on over 100 crystals, our DFT code's and VASP's mean charges of an element differed by 0.01 e in the median, and by about 0.3 e at most, in perchlorates, where our DFT code's match a calculation with all the electrons."}, "notes": ["A Bader charge is not an oxidation state: in a salt it's usually smaller, and in an alloy it also counts how the atoms share the space.", "Our own script averages the atoms' charges, and gives any maximum of the density on a bond between two like atoms of a non-metal or metalloid to those atoms.", "Electrons between the atoms, as in an electride, count as an atom's unless the density has a maximum there.", "The values leave out spin–orbit coupling."], "values": {"mean_charges_e": {"Zr": 1.92, "Pt": -0.71, "Au": -0.5}, "mean_basin_volumes_Å3": {"Zr": 11.9, "Pt": 18.8, "Au": 18.0}}, "structure": {"cell": {"a": 4.082, "c": 8.102}, "sites": [["Zr", "2a", 0, 0, 0], ["Pt", "4d", 0, 0.5, 0.25], ["Au", "2b", 0, 0, 0.5]], "relaxed_in": "r²SCAN", "starting_structure": "a calculated one from the Alexandria database"}, "ground_state": {"method": "r²SCAN", "program": "our DFT code", "energy_above_hull_meV_per_atom": 26, "magnetic_order": "none"}, "run_times": {"this_property": ["Our DFT code, r²SCAN single point with Bader charges (4 atoms, 3,456 k-points): 26 s on 4 vCPUs (Intel Xeon)."]}}